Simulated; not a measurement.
{"formula": "Sc2ZnAl3", "space_group": "Fmmm", "property": "orbital make-up of the electronic states", "method": {"name": "r²SCAN, with Löwdin's projections of the states", "program": "our DFT code", "known_error": "In our tests on 61 crystals, our DFT code and VASP agreed within 0.05 eV on a centre and 1 point on a share nine times in ten, but another choice of orbitals often changes a share by 10 to 60% of itself, and typically moves a centre by 0.1 eV, or by 0.3 for an early metal's d and 0.7 for a metal's p."}, "notes": ["Our DFT code projects the states on free atoms' orbitals, made orthogonal by Löwdin's method, and our own script averages over energy, so counts and shares are approximate.", "A shell's centre is the mean energy of the middle 80% of its filled states, over all its element's atoms, and its marks are the means around their 10% and 90% points. Its count includes its share of the bonds, so a formally empty shell has one too.", "In our tests against measurement (in arXiv:1505.05245 and arXiv:2007.11150), r²SCAN put the d states of Zn and Cd 1.6 to 3.2 eV too high.", "Energies are from the Fermi level, and states are counted down to −17 eV. A shell may have gaps between its marks, so its centre is a mean and needn't be a level. Weight in a distant band can pull a mark far out, and the centre too.", "Densities of states are of both spins, and are converged to about 5%, except beside narrow peaks and in dips. Those at the Fermi level are averaged over about 0.1 eV, so beside a steep edge they take in its tail.", "The rest of the states lies in shells that aren't named, such as most elements' outer s, or in no orbital, as between the atoms. Most metals' empty p shells aren't projected on, so their neighbours' counts and shares take in part of that weight.", "The d shell of Sc is wide enough to take in part of the neighbours' states, so its weight in the filled states and at the Fermi level can be too high."], "values": {"filled_shells": {"Sc 3d": {"electrons_per_atom": 2.0, "centre_eV": -1.64, "lower_mark_eV": -5.1, "upper_mark_eV": -0.2}, "Zn 3d": {"electrons_per_atom": 9.9, "centre_eV": -7.57, "lower_mark_eV": -7.8, "upper_mark_eV": -7.3}, "Al 3p": {"electrons_per_atom": 2.6, "centre_eV": -2.94, "lower_mark_eV": -6.6, "upper_mark_eV": -0.8}}, "states_at_the_fermi_level_per_eV_per_atom": 0.43, "mean_states_per_eV_per_atom_in_ranges_from_the_fermi_level": {"−1.5 to 0 eV": 0.48, "−0.3 to 0 eV": 0.53, "0 to 0.3 eV": 0.42, "0 to 1.5 eV": 0.4}, "shares_at_the_fermi_level_percent": {"Sc 3d": 63, "Al 3p": 25, "Zn 3d": 1, "the rest": 12}, "states_at_the_fermi_level_per_eV_per_atom_of_its_element": {"Sc 3d": 0.8, "Zn 3d": 0.015, "Al 3p": 0.21}}, "structure": {"cell": {"a": 6.415, "b": 8.808, "c": 15.257}, "sites": [["Sc", "8f", 0.25, 0.25, 0.25], ["Sc", "8g", 0.2497, 0, 0], ["Zn", "8i", 0, 0, 0.3331], ["Al", "8i", 0, 0, 0.1689], ["Al", "16m", 0, 0.2467, 0.4154]], "relaxed_in": "r²SCAN", "starting_structure": "a calculated one from the Alexandria database"}, "ground_state": {"method": "r²SCAN", "program": "our DFT code", "energy_above_hull_meV_per_atom": 16, "magnetic_order": "none"}, "notes_on_the_results": {"notes": ["Within 1.5 eV of the Fermi level the density of states, per eV and atom and averaged over about 0.1 eV, is highest (0.69) at the upper end of that range. Within 1.5 eV of the Fermi level it is lowest (0.32) at +0.75 eV.", "The remaining notes are on the crystal's structure and ground state.", "Another structure of this formula, one built by analogy with a form of Zr₂ZnAl₃, in space group R-3m, lies 14 meV per atom below the crystal."]}, "run_times": {"this_property": ["Our DFT code, r²SCAN single point with density of states (12 atoms, 7×7×7 k-mesh, 14×14×14 k-mesh for the density of states): 25 s on 16 vCPUs (AMD EPYC)."]}}